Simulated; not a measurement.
{"formula": "ScZr2C2", "space_group": "Immm", "property": "electric field gradients and quadrupole couplings", "method": {"name": "r²SCAN", "program": "dft", "known_error": "In our tests on 74 crystals, 83 quadrupole couplings of various elements lay typically 10% from the measured ones, and within 25% four times in five, though small ones can be far off."}, "notes": ["The gradients are for atoms at rest. Vzz is the tensor's principal value of largest size. A coupling is the size of eQVzz/h, for the isotope's tabulated quadrupole moment Q (Stone, IAEA, INDC(NDS)-0833, 2021)."], "caution": "Some of these results are doubtful; see the notes after them.", "structure": {"cell": {"a": 3.367, "b": 4.698, "c": 9.919}, "sites": [["Sc", "2a", 0, 0, 0], ["Zr", "4i", 0, 0, 0.3211], ["C", "4j", 0.5, 0, 0.1705]], "relaxed_in": "r²SCAN", "starting_structure": "a calculated one from the Alexandria database"}, "values": {"sites": {"Sc": {"Vzz_1e21_V_per_m2": 5.63, "asymmetry": 0.04, "Vzz_axis": "along b", "isotope": "45Sc", "quadrupole_coupling_size_MHz": 29.9, "highest_NQR_line_MHz": 6.41}, "Zr": {"Vzz_1e21_V_per_m2": -9.47, "asymmetry": 0.29, "isotope": "91Zr", "quadrupole_coupling_size_MHz": 40.3, "highest_NQR_line_MHz": 11.9}, "C": {"Vzz_1e21_V_per_m2": -0.49, "asymmetry": 0.98}}}, "ground_state": {"method": "r²SCAN", "program": "dft", "energy_above_hull_meV_per_atom": 58, "magnetic_order": "none"}, "notes_on_the_results": {"notes": ["At Zr and C, a coarser mesh of k-points may change the gradient by up to a quarter, or by 0.04 × 10²¹ V/m² where it is small.", "Where the asymmetry is near 1, Vzz's sign and axis say little."]}, "run_times": {"this_property": ["r²SCAN single point with electric field gradients (5 atoms, 5,184 k-points): 12 s on 16 vCPUs (AMD EPYC).", "r²SCAN single point with electric field gradients (5 atoms, 2,560 k-points): 16 s on 4 vCPUs (AMD EPYC).", "Together these used 4.3 vCPU-minutes."]}}